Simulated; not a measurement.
{"formula": "Mg3CdTe4", "space_group": "P-43m", "property": "point defect", "of": {"defect": "interstitial Te"}, "method": {"name": "HSE06 supercell at one k-point, with the atoms relaxed from where r²SCAN+rVV10 left them after a search in PBEsol, and corrected for its size, with r²SCAN+rVV10's changes of energy in a larger supercell of 96 atoms", "program": "VASP 6.6.1, with our DFT code for the band gap and the permittivities, and pydefect 0.10.1 for the correction", "known_error": "This sort of defect wasn't checked systematically, but donors' levels deeper than 0.1 eV were 0.3 eV from measured ones on average, and anion vacancies' 0.5 eV; those tests had no larger supercell and no relaxation in the hybrid."}, "notes": ["Charges from +4 to −2 were calculated, in a supercell of 48 atoms whose images lie 11.2 Å apart. There, at one mean-value k-point, away from Γ, VASP relaxed 38 defect structures with PBEsol, and then, with r²SCAN+rVV10, the best at each charge that the defect held. A relaxation stops, often at its first step in the second functional, once it is predicted to gain under 4 meV more in the first or 8 meV in the second, and that gain is counted. One that runs out of steps may have up to 50 meV left. The size correction (after Kumagai and Oba) uses a static permittivity of 7.9.", "The remaining notes are on the crystal's structure and ground state.", "The gap in r²SCAN+rVV10 is typically 20 to 30% too narrow, by our tests.", "With spin–orbit coupling a gap in r²SCAN+rVV10 is usually too narrow, so it needn't be nearer the real one than the gap without."], "caution": "Some of these results are doubtful; see the notes after them.", "structure": {"cell": {"a": 6.458}, "sites": [["Mg", "3c", 0, 0.5, 0.5], ["Cd", "1a", 0, 0, 0], ["Te", "4e", 0.253, 0.253, 0.253]], "relaxed_in": "r²SCAN+rVV10", "starting_structure": "an ordered model of a disordered alloy, made by putting other elements into a structure from the Materials Project or the Crystallography Open Database and relaxing it with the learned potential PET-OMat"}, "values": {"host_band_gap_eV": 2.75, "stable_charges": [2, 0, -2], "transition_levels": [{"charges": "+2/0", "above_valence_band_eV": 0.58, "below_conduction_band_eV": 2.17}, {"charges": "0/-2", "above_valence_band_eV": 2.59, "below_conduction_band_eV": 0.16}]}, "ground_state": {"method": "r²SCAN+rVV10", "program": "our DFT code", "energy_above_hull_meV_per_atom": 2, "magnetic_order": "none"}, "notes_on_the_results": {"notes": ["VASP then relaxed the perfect cell and eight of the defect's structures in HSE06, on the same lattice but without dispersion forces. The perfect cell's atoms hardly moved. The valence-band top is the perfect cell's highest level, moved by r²SCAN's step from its k-point to the true top, and the gap of 2.8 eV is HSE06's by our DFT code. These values leave out spin–orbit coupling, which narrows the ground state's gap by 0.26 eV.", "With r²SCAN+rVV10, VASP also relaxed the states that are stable or nearly so in a larger supercell, of 96 atoms whose images lie 15.8 Å apart, and corrected them likewise. That changed their energies by −0.19 eV at +3, −0.18 eV at +2, −0.01 eV at +1, −0.01 eV at 0, −0.06 eV at −1 and −0.04 eV at −2. HSE06 wasn't run in that cell, and its energies at those charges are given the same changes.", "As the Fermi level rises through the gap, the defect's charge goes from +2 to 0, then −2. (+2/0) lies 0.58 eV above the valence-band top and 2.17 eV below the conduction-band bottom. It takes more than one electron at once (negative U), and there the charge +1 lies 0.19 eV higher. (0/−2) lies 2.59 eV above the valence-band top and 0.16 eV below the conduction-band bottom. It takes more than one electron at once (negative U), and there the charge −1 lies 0.18 eV higher.", "Counting from the valence-band top, the study from r²SCAN+rVV10's energies, in the same gap, has (+2/0) at 0.57 eV; (0/−2) at 2.53 eV.", "At a charge of −2, it has 6 Mg at 2.89 to 3.00 Å and 4 Te at 3.33 Å. At a charge of 0, it has 1 Te at 2.78 Å, 1 Cd at 2.79 Å and 2 Mg at 2.87 to 2.91 Å, and one Te atom has moved 1.4 Å away from it. At a charge of +2, it has 3 Te at 2.85 to 3.16 Å and 1 Mg at 3.23 Å, and one Mg atom has moved 2.6 Å away from it.", "The defect's own relaxation in HSE06 gained 0.04 eV at +4, 0.03 eV at +3, 0.03 eV at +2, 0.01 eV at +1, 0.01 eV at 0, 0.02 eV at −1 and 0.01 eV at −2.", "The following capture's numbers are only for information, and aren't settled, since one of its two states isn't counted as stable. At a charge of +2 the defect can capture an electron from the conduction-band bottom, which frees 1.98 eV. The atoms then rearrange, by 63.8 amu^½ Å in mass-weighted distance, and give 1.21 eV to phonons, so the emission peaks at 0.77 eV. Of that relaxation, 0.07 eV is the correction for the cell's size, mostly for the ions' polarisation beyond it. The motion and its forces are only those within the cell. An atom moves by 1.5 Å or more, so that distance is too long if a like site lies nearer. By the forces that set off that motion, the phonons' mean energy is 11 meV, and so the Huang–Rhys factor is 105. That makes the band 0.28 eV wide at half its height in the cold, and 0.59 eV at 300 K. The two states' parabolas cross 0.12 eV up, which is the classical barrier to capture without light. Any error in HSE06's gap passes into these energies. This capture is at the level (+2/+1), 0.77 eV above the valence-band top and 1.98 eV below the conduction-band bottom. That isn't among the levels above, since the state at a charge of +1 misses being stable by 0.19 eV where it comes nearest. In that state, with one unpaired electron and 63% of the atoms' spin on two Te, it has 1 Te at 2.72 Å, 1 Cd at 2.88 Å and 2 Mg at 2.97 to 3.01 Å, and one Te atom has moved 1.5 Å away from it.", "That near the conduction-band bottom, and at so high a charge, (0/−2) may not lie in the gap at all, given the error of the correction for the cell's size.", "Each charge's spin was chosen in PBEsol, at a k-point that splits degenerate levels, so a higher one may be the true one. Only its likeliest places were calculated, so a lower one may have been missed. At a charge of +2 it has pushed one Mg so far that it may have taken that atom's site, and left that atom as the interstitial. The two may then cost less apart. Only the nearest neighbours are listed, so longer bonds may be left out.", "HSE06 often makes so wide a gap too narrow, by a few tenths of an eV or, in the widest, by over 2 eV, so levels may lie further from one edge or both than is given, and one just inside the true gap may be missed."]}, "run_times": {"this_property": ["Our DFT code, r²SCAN single point, 2 runs (8 atoms): 12 s (32 k-points) and 12 s (128 k-points) on 4 vCPUs (Intel Xeon).", "Our DFT code, r²SCAN single point with band energies, 3 runs (8 atoms): from 7 s (5×5×5 k-mesh, bands at 4 k-points) to 13 s (32 k-points, bands at 19 k-points) on 4 vCPUs (Intel Xeon), summing to 28 s.", "Our DFT code, HSE06 single point (8 atoms, 32 k-points): 16 s on 16 vCPUs (AMD EPYC).", "Our DFT code, r²SCAN DFPT Γ-point phonons, permittivity and Born charges with their ground state (8 atoms, 54 k-points, further k-points of its own for the field's response): 99 s on 4 vCPUs (Intel Xeon 6975P-C).", "pydefect, finite-size charge corrections, 59 runs: 2 to 6 s each on 4 vCPUs, summing to 2.8 min.", "Its runs, timed or not, include those on the perfect crystal, and the semilocal search for the defect's structures."]}}